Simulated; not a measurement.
{"formula": "Bi2InTe4", "space_group": "R-3m", "property": "relaxed structure and formation energy", "method": {"name": "r²SCAN+rVV10", "program": "dft", "known_error": "On layered crystals in our tests, it missed measured formation enthalpies by 0.08 eV per atom and volumes by 1.9% on average. Its competing phases and elements may have used any of our builds. Put on one zero, their energies agreed within 0.13 meV per atom in nine of ten, but about one magnetic run in fifty ended in another state."}, "notes": ["The hull is built from a list of measured and predicted phases of these elements, in the same method. Most of those were relaxed by a learned potential and then loosely by DFT, which in a few left the potential's cell as it was.", "Without spin–orbit coupling, which lowers free atoms of Tl, Pb, Bi and Po, the cohesive energy is too high.", "The states at the Fermi level are averaged over about 0.1 eV.", "A label such as Te1 counts that element's sites, in the structure's order.", "The formation energy is relative to rhombohedral Bi, fcc In and trigonal Te.", "Our list of phases has no other structure of this formula, so none was compared."], "values": {"formation_energy_eV_per_atom": -0.282, "energy_above_hull_meV_per_atom": 35, "cohesive_energy_eV_per_atom": 2.82, "band_gap_eV": 0.0, "states_at_fermi_level_per_eV_per_atom": 0.51, "unenhanced_sommerfeld_coefficient_mJ_per_K2_per_mol_of_atoms": 1.21, "density_g_per_cm3": 7.43, "volume_Å3_per_atom": 33.29, "magnetic_order": "none", "formation_energy_with_spin_orbit_eV_per_atom": -0.233, "band_gap_with_spin_orbit_eV": 0.0, "states_at_fermi_level_with_spin_orbit_per_eV_per_atom": 0.66, "dimensions_of_bonding": 2, "is_polar": false, "nearest_neighbours_Å": {"Bi–Te": 3.06, "In–Te": 3.09}, "neighbours": {"Bi": "6 Te (3 at 3.06 and 3 at 3.27 Å) [BiTe₆ octahedron, angles 84 to 93°]", "In": "6 Te at 3.09 Å [InTe₆ octahedron]", "Te1": "3 Bi at 3.06 Å", "Te2": "3 In at 3.09 Å and 3 Bi at 3.27 Å"}, "lowest_mixture_of_other_formulas": [{"formula": "Bi2Te3", "space_group": "R-3m", "share_of_atoms": 0.714, "formation_energy_eV_per_atom": -0.268, "structure_is_from": "the Materials Project"}, {"formula": "InTe", "space_group": "R3m", "share_of_atoms": 0.286, "formation_energy_eV_per_atom": -0.439, "structure_is_by_analogy": true}], "energy_above_that_mixture_meV_per_atom": 35}, "structure": {"cell": {"a": 4.366, "c": 42.356}, "sites": [["Bi", "6c", 0, 0, 0.4247], ["In", "3a", 0, 0, 0], ["Te", "6c", 0, 0, 0.1323], ["Te", "6c", 0, 0, 0.2912]], "relaxed_in": "r²SCAN+rVV10", "before_relaxation": {"source": "a calculated one from the Alexandria database", "space_group": "R-3m", "cell": {"a": 4.445, "c": 41.962}, "sites": [["Bi", "6c", 0, 0, 0.4261], ["In", "3a", 0, 0, 0], ["Te", "6c", 0, 0, 0.1341], ["Te", "6c", 0, 0, 0.2898]]}}, "notes_on_the_results": {"notes": ["DFT reaches this structure both by itself and after a learned potential has taken the relaxation's first steps. No distortion of lower symmetry was looked for, except any that an order of spins or orbitals brings, so the crystal may be unstable against one.", "The values with spin–orbit coupling rest on a further run, with no atom moved. All the others leave it out. In our tests on four compounds of Pb, formation energies lay 0.12 eV per atom below measured enthalpies on average without the coupling, and 0.03 below with it. The coupling's change in the states at the Fermi level is only rough, above all near a band's edge, since its tetrahedra aren't corrected for the bands' curvature.", "Through its 6 Te, Bi shares edges with 6 Bi and 3 In, and corners with 3 In. Through its 6 Te, In shares edges with 6 Bi and 6 In, and corners with 6 Bi.", "The strongest bonds, judged by their lengths, form layers, and the shortest contact between those is Te–Te at 3.85 Å.", "No lower state came from starting with parallel or opposed spins."]}, "run_times": {"relaxation_and_ground_state": ["The learned potential PET-MAD, first guess at the structure, which DFT may not use (7 atoms): 13 s on 4 vCPUs (AMD EPYC).", "r²SCAN+rVV10 single point, 5 runs (7 atoms): from 9 s (128 k-points, light settings) to 13 s (128 k-points, spin-polarised, light settings) on 4 vCPUs (AMD EPYC), summing to 57 s.", "r²SCAN+rVV10 single point, 3 runs (14 atoms, 64 k-points, spin-polarised, light settings): 6 to 10 s each on 16 vCPUs (AMD EPYC), summing to 25 s.", "r²SCAN+rVV10 relaxation, 2 runs (7 atoms): 8 s (169 k-points, 7 steps) and 13 s (432 k-points, 6 steps) on 16 vCPUs (AMD EPYC).", "r²SCAN+rVV10 relaxation, 2 runs (7 atoms, 100 k-points): 11 s (3 steps) and 13 s (5 steps) on 4 vCPUs (AMD EPYC).", "r²SCAN+rVV10 single point with band energies (7 atoms, 196 k-points, bands at 111 k-points): 9 s on 16 vCPUs (AMD EPYC).", "r²SCAN+rVV10 single point with density of states (7 atoms, 100 k-points, 800-point k-mesh for the density of states): 7 s on 16 vCPUs (AMD EPYC).", "r²SCAN+rVV10+SOC single point with density of states (7 atoms, 100 k-points, 800-point k-mesh for the density of states): 13 s on 16 vCPUs (AMD EPYC).", "Together these used 26 vCPU-minutes."]}}